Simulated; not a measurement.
{"formula": "CrRhIr", "space_group": "I4mm", "property": "altermagnetism and spin splitting", "method": {"name": "r²SCAN", "program": "dft", "known_error": "Its classing of a given order agreed with a second analysis for all 137 antiferromagnets in our tests, so it is as sure as the calculated order and structure."}, "notes": ["In the calculated order, spins are opposed in all of the Cr–Cr pairs at 2.68 Å and in none at 3.80 Å. The real crystal's pattern can be another.", "The values leave out spin–orbit coupling.", "The remaining notes are on the crystal's structure and ground state.", "r²SCAN puts the magnetic metals Cr, Fe and Co too low in energy beside many of their compounds, so one that has been made can seem unstable, most of all where that element is among its competing phases.", "r²SCAN can give a metal moments that are too large, or that the real one lacks, and can choose the wrong order.", "r²SCAN's large moments on Cr made several metals' volumes over 5% too large in our tests."], "values": {"is_altermagnet": false, "largest_spin_moment_within_a_sphere_μB": 2.54}, "structure": {"cell": {"a": 2.684, "c": 11.367}, "sites": [["Cr", "2a", 0, 0, 0], ["Rh", "2a", 0, 0, 0.3353], ["Ir", "2a", 0, 0, 0.6632]], "relaxed_in": "r²SCAN", "starting_structure": "a calculated one from the Alexandria database"}, "ground_state": {"method": "r²SCAN", "program": "dft", "energy_above_hull_meV_per_atom": 57, "magnetic_order": "antiferromagnetic"}, "notes_on_the_results": {"notes": ["It isn't an altermagnet, since a translation takes one spin's atoms to the other's, which makes the two spins' bands the same at every k-point. None of the orders that were searched is one."]}}